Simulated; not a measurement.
{"material": "amorphous SiO₂/largely crystalline HfO₂ with an oxide layer of 75% Sr and 25% Ta", "family": "dipole layers between amorphous silica and largely crystalline hafnia", "design": {"dopant": "Sr", "codopant": "Ta", "share": 25}, "added_cations_1e14_per_cm2": {"Sr": 5.44, "Ta": 1.81}, "method": "Learned potentials made this structure. NEP89 quenched the two films, and PET-MAD relaxed them, and then, with every mass set to 25 u, melted the middle of the stack at 5000 K, held it at 3200 K for 4.5 ps, cooled it to 1400 K in 9 ps and then to 100 K, and relaxed it. r²SCAN at 500 eV (PAW, Γ point, dipole correction) then relaxed it for up to 12 steps, towards 0.12 eV/Å. Atoms tagged 0 stayed where the potentials put them, and those tagged 2 moved as one body. The undoped stacks' and crystalline oxides' values were calculated beforehand in the DFT code, with the same PAW files. A threshold shift is the vacuum step of a blank, which is the same stack with a layer of HfO₂, less this stack's.", "check_against_measurements": "This method missed its check: for six elements, differences between mean shifts were 0.32 V off, where 0.25 was allowed and predicting no change gives 0.44. That supports a large change's direction, and not its size. The other quantities are unchecked. Measured with Sr alone, in other stacks: the most negative of five caps of unknown dose (Kirsch et al., Applied Physics Letters, 2008), whose shifts were 0.25 to 0.6 V in size (Sivasubramani et al., VLSI Symposium 2007).", "limits": "There is no silicon channel, gate metal or fixed charge, and the layer was put at the interface by hand. The potentials have no explicit long-range electrostatics. PET-MAD's energies favour large dipoles more than r²SCAN's do, so it probably exaggerates differences between layers. The slab's free faces can set its gap. The melt's height is fixed by an assumed volume for each oxide, which the added thickness mostly repeats.", "note": "This is one small glass. Its step scatters from glass to glass by 0.6 to 1.2 V, depending on the layer, so only the mean of many is a prediction. A state's shares are as the DFT code divides it among the atoms, and another division would give other shares.", "zero_of_the_shifts": "The blank only adds HfO₂ to HfO₂, which should shift nothing, yet its vacuum step lies 0.26 ± 0.05 V from that of the stack with no layer, for an unknown cause. So the zero of these shifts is unsure by about that much, and those from the blank were mostly more negative than the measured ones.", "threshold_shift_of_all_cells_V": {"mean": -0.908, "standard_error": 0.078, "cells": 128, "mean_from_the_stack_with_no_layer": -0.643}, "r2SCAN": {"vacuum_step_hafnia_less_silica_eV": -0.99, "slab_gap_eV": 4.283, "highest_filled_state_shares": {"O": 0.95, "Si": 0.0, "Hf": 0.02, "Sr": 0.02, "Ta": 0.01}, "lowest_empty_state_shares": {"O": 0.4, "Si": 0.0, "Hf": 0.59, "Sr": 0.01, "Ta": 0.0}, "threshold_shift_V": -0.065, "largest_force_left_eV_per_angstrom": 0.245, "dopants": {"Sr": {"effective_coordination_number": 5.52, "oxygen_bond_angstrom": 2.546, "share_of_its_oxygens_on_Si": 0.36, "share_of_its_oxygens_on_Hf": 0.45}, "Ta": {"effective_coordination_number": 4.48, "oxygen_bond_angstrom": 1.922, "share_of_its_oxygens_on_Si": 0.18, "share_of_its_oxygens_on_Hf": 0.45}}, "Si_O_Si_bridges": 45, "oxygens_on_one_Si": 6, "O_O_bonds": 0}, "structure_from_the_learned_potentials": {"cell_angstrom": [10.5, 10.5, 29.0], "elements": "O Si O O O Si Si Si Si O O Si O O Si O O Si O O O Si O O O O O Si Si Si O O O O O Si O Si O Si O O O Si Si O O O Si Si O O Si O Si O O O O O O Si O O Si O O O O O O Si Hf O O Hf O Hf O Hf O O Hf O Hf O O O O O Hf Hf Hf O O Hf O O O Hf O Hf O Hf O O O O Hf Hf Hf Hf O Hf O O O Hf O O O O O Hf O Hf O O O O Hf O O O O Hf O O O O O Hf O O Sr O O O Sr O O Sr Ta O Sr O Sr O O Ta O O Sr", "tags": "0001011010000111101011011110001101000101110000011001111010000110010101112222112111222211111122212211222211112211122221122121221111122111212222111111111111111111111", "positions_angstrom": [[9.705, 2.914, 5.125], [5.353, 4.503, 6.536], [2.316, 9.972, 5.65], [6.253, 3.82, 10.552], [0.91, 6.389, 7.465], [6.942, 3.675, 12.051], [7.455, 0.648, 12.895], [0.956, 6.766, 5.866], [2.46, 7.08, 11.472], [6.154, 0.969, 7.731], [7.594, 1.298, 5.563], [10.492, 2.656, 8.275], [0.578, 3.699, 7.18], [8.281, 8.481, 10.048], [3.931, 2.028, 11.25], [1.725, 7.164, 10.008], [2.25, 9.952, 9.881], [9.18, 1.547, 5.901], [4.973, 9.854, 9.857], [6.654, 5.392, 6.156], [0.584, 4.677, 11.445], [3.605, 9.738, 10.743], [1.204, 1.643, 8.653], [9.676, 6.904, 13.872], [7.918, 0.568, 14.451], [4.788, 2.702, 12.38], [8.508, 4.287, 11.749], [7.882, 5.614, 7.162], [3.874, 9.891, 6.186], [2.011, 6.292, 8.651], [1.552, 7.136, 12.814], [6.575, 6.311, 9.852], [5.508, 2.968, 6.019], [3.051, 5.542, 11.556], [10.183, 0.298, 5.552], [0.75, 9.684, 6.115], [4.953, 0.424, 5.483], [8.022, 7.012, 9.465], [9.308, 1.839, 7.5], [2.097, 4.412, 10.814], [10.262, 8.609, 11.811], [2.537, 2.908, 11.095], [0.666, 5.363, 5.043], [6.073, 1.426, 6.165], [3.725, 6.947, 6.348], [9.153, 5.271, 6.317], [5.13, 4.514, 8.157], [2.106, 4.768, 9.227], [9.623, 4.602, 10.643], [10.303, 4.247, 5.858], [4.221, 5.457, 5.891], [9.899, 3.412, 9.57], [1.005, 0.066, 9.076], [0.582, 9.064, 14.369], [6.319, 4.776, 9.281], [3.804, 10.355, 7.75], [10.149, 10.424, 9.946], [2.442, 7.147, 5.412], [4.506, 8.368, 6.111], [0.769, 9.697, 7.748], [0.193, 8.203, 5.649], [9.261, 9.466, 10.896], [8.385, 10.395, 11.831], [7.91, 7.113, 7.812], [4.909, 0.551, 8.7], [3.511, 8.321, 11.535], [7.689, 4.542, 8.383], [4.438, 1.792, 9.671], [3.37, 6.848, 7.945], [6.063, 10.302, 13.047], [9.271, 6.048, 9.958], [0.182, 7.99, 13.246], [0.917, 6.59, 23.518], [0.909, 2.588, 21.95], [0.917, 5.114, 22.134], [4.415, 1.336, 23.531], [7.733, 0.996, 18.677], [2.838, 10.24, 18.503], [2.667, 5.44, 23.951], [0.784, 2.473, 19.794], [2.464, 0.834, 16.863], [0.878, 9.242, 18.34], [6.165, 4.0, 22.424], [6.167, 0.188, 23.957], [0.914, 1.333, 23.53], [7.913, 10.367, 22.136], [6.17, 3.455, 20.146], [2.57, 3.798, 20.237], [2.699, 9.004, 20.242], [9.614, 5.563, 16.255], [6.122, 4.917, 18.217], [4.217, 2.512, 19.855], [7.916, 6.589, 23.521], [4.412, 7.837, 21.943], [0.915, 10.368, 22.129], [9.674, 5.195, 18.163], [2.664, 2.63, 23.905], [7.91, 2.59, 21.945], [2.325, 2.333, 14.717], [9.611, 10.387, 18.889], [6.168, 7.879, 23.898], [7.915, 1.338, 23.529], [4.416, 10.364, 22.142], [2.665, 3.998, 22.429], [9.692, 3.817, 20.281], [2.454, 1.283, 19.755], [10.351, 2.822, 15.616], [7.765, 6.271, 18.081], [6.165, 9.251, 22.426], [9.664, 9.254, 22.415], [6.216, 10.065, 18.363], [2.661, 5.075, 18.369], [8.135, 8.998, 18.216], [4.416, 6.584, 23.526], [2.659, 7.882, 23.896], [9.658, 2.634, 23.907], [7.911, 7.839, 21.936], [0.965, 7.659, 19.743], [2.69, 6.482, 19.96], [9.666, 5.445, 23.948], [4.415, 5.113, 22.135], [8.106, 3.73, 18.24], [9.666, 7.885, 23.886], [4.446, 7.517, 19.75], [4.412, 2.586, 21.946], [2.664, 9.25, 22.421], [4.431, 6.169, 18.097], [0.901, 3.776, 18.213], [9.675, 6.535, 19.782], [6.238, 8.991, 20.193], [7.873, 7.52, 19.748], [9.667, 0.19, 23.946], [6.166, 5.438, 23.949], [9.694, 8.982, 20.339], [7.257, 8.241, 15.272], [8.073, 2.585, 19.88], [2.661, 0.188, 23.95], [6.147, 6.399, 20.002], [7.915, 5.117, 22.133], [0.918, 7.839, 21.932], [6.162, 2.631, 23.9], [9.664, 4.002, 22.43], [4.297, 3.664, 18.287], [9.682, 1.239, 20.357], [0.52, 4.89, 14.318], [6.223, 0.292, 16.487], [4.811, 0.828, 19.004], [6.238, 4.363, 16.334], [4.477, 3.68, 14.593], [6.446, 4.534, 13.302], [0.147, 1.407, 18.005], [9.663, 8.1, 16.152], [6.195, 9.696, 14.91], [7.369, 2.153, 12.384], [2.597, 10.426, 14.273], [2.415, 4.312, 16.338], [8.023, 2.23, 16.244], [1.024, 6.4, 18.076], [3.504, 0.494, 11.797], [1.494, 2.546, 16.395], [4.466, 9.181, 14.977], [4.429, 8.926, 18.204], [7.517, 5.917, 14.88]]}, "structure_after_r2SCAN": {"cell_angstrom": [10.5, 10.5, 29.0], "elements": "O Si O O O Si Si Si Si O O Si O O Si O O Si O O O Si O O O O O Si Si Si O O O O O Si O Si O Si O O O Si Si O O O Si Si O O Si O Si O O O O O O Si O O Si O O O O O O Si Hf O O Hf O Hf O Hf O O Hf O Hf O O O O O Hf Hf Hf O O Hf O O O Hf O Hf O Hf O O O O Hf Hf Hf Hf O Hf O O O Hf O O O O O Hf O Hf O O O O Hf O O O O Hf O O O O O Hf O O Sr O O O Sr O O Sr Ta O Sr O Sr O O Ta O O Sr", "tags": "0001011010000111101011011110001101000101110000011001111010000110010101112222112111222211111122212211222211112211122221122121221111122111212222111111111111111111111", "positions_angstrom": [[9.705, 2.914, 5.125], [5.353, 4.503, 6.536], [2.316, 9.972, 5.65], [6.184, 3.956, 10.607], [0.91, 6.389, 7.465], [7.054, 3.569, 11.955], [7.433, 0.637, 12.6], [0.956, 6.766, 5.866], [2.44, 7.062, 11.474], [6.154, 0.969, 7.731], [7.594, 1.298, 5.563], [10.492, 2.656, 8.275], [0.578, 3.699, 7.18], [8.286, 8.517, 10.041], [3.904, 1.997, 11.236], [1.713, 7.124, 10.01], [2.229, 9.916, 9.858], [9.18, 1.547, 5.901], [4.962, 9.838, 9.835], [6.654, 5.392, 6.156], [0.599, 4.707, 11.367], [3.593, 9.704, 10.718], [1.204, 1.643, 8.653], [9.462, 7.136, 13.537], [7.596, 0.832, 14.187], [4.7, 2.632, 12.43], [8.557, 4.299, 11.708], [7.882, 5.614, 7.162], [3.874, 9.891, 6.186], [2.011, 6.292, 8.651], [1.505, 7.102, 12.8], [6.585, 6.354, 9.836], [5.508, 2.968, 6.019], [3.06, 5.52, 11.574], [10.183, 0.298, 5.552], [0.75, 9.684, 6.115], [4.953, 0.424, 5.483], [8.028, 7.052, 9.451], [9.308, 1.839, 7.5], [2.118, 4.405, 10.781], [10.505, 8.628, 11.534], [2.526, 2.896, 11.044], [0.666, 5.363, 5.043], [6.073, 1.426, 6.165], [3.725, 6.947, 6.348], [9.153, 5.271, 6.317], [5.13, 4.514, 8.157], [2.151, 4.761, 9.198], [9.646, 4.635, 10.577], [10.303, 4.247, 5.858], [4.221, 5.457, 5.891], [9.885, 3.424, 9.543], [1.008, 0.075, 9.06], [0.49, 9.176, 14.163], [6.313, 4.816, 9.275], [3.804, 10.355, 7.75], [10.103, 10.517, 9.856], [2.442, 7.147, 5.412], [4.506, 8.368, 6.111], [0.769, 9.697, 7.748], [0.193, 8.203, 5.649], [9.348, 9.476, 10.82], [8.632, 10.289, 11.967], [7.91, 7.113, 7.812], [4.909, 0.551, 8.7], [3.511, 8.276, 11.49], [7.689, 4.542, 8.383], [4.461, 1.794, 9.674], [3.37, 6.848, 7.945], [6.093, 10.214, 12.574], [9.279, 6.082, 9.928], [0.16, 8.081, 13.053], [0.418, 6.988, 23.074], [0.41, 2.986, 21.506], [0.418, 5.511, 21.69], [3.916, 1.734, 23.087], [7.237, 1.361, 18.248], [2.353, 10.624, 18.128], [2.168, 5.838, 23.507], [0.309, 2.839, 19.379], [2.058, 1.158, 16.441], [0.392, 9.59, 17.903], [5.665, 4.397, 21.98], [5.668, 0.586, 23.513], [0.414, 1.731, 23.086], [7.414, 10.765, 21.692], [5.669, 3.867, 19.714], [2.08, 4.197, 19.796], [2.2, 9.392, 19.822], [9.097, 5.761, 15.875], [5.602, 5.339, 17.833], [3.736, 2.908, 19.416], [7.416, 6.987, 23.077], [3.913, 8.235, 21.499], [0.416, 10.766, 21.685], [9.141, 5.52, 17.812], [2.165, 3.028, 23.461], [7.411, 2.988, 21.501], [1.844, 2.694, 14.357], [9.114, 10.772, 18.44], [5.668, 8.277, 23.454], [7.415, 1.736, 23.085], [3.917, 10.762, 21.698], [2.166, 4.396, 21.985], [9.18, 4.206, 19.809], [1.998, 1.678, 19.364], [9.87, 3.033, 15.269], [7.3, 6.624, 17.71], [5.666, 9.649, 21.982], [9.165, 9.652, 21.971], [5.727, 10.458, 17.905], [2.149, 5.457, 17.936], [7.644, 9.37, 17.792], [3.917, 6.982, 23.082], [2.16, 8.28, 23.452], [9.158, 3.032, 23.463], [7.412, 8.237, 21.492], [0.456, 8.034, 19.313], [2.168, 6.878, 19.521], [9.167, 5.842, 23.504], [3.915, 5.511, 21.691], [7.57, 4.068, 17.78], [9.166, 8.283, 23.442], [3.934, 7.919, 19.317], [3.913, 2.984, 21.502], [2.165, 9.648, 21.977], [3.906, 6.566, 17.692], [0.408, 4.121, 17.795], [9.182, 6.93, 19.39], [5.734, 9.389, 19.748], [7.379, 7.928, 19.32], [9.167, 0.588, 23.502], [5.666, 5.836, 23.505], [9.194, 9.393, 19.896], [6.95, 8.503, 15.013], [7.557, 2.955, 19.427], [2.161, 0.586, 23.506], [5.635, 6.805, 19.565], [7.416, 5.515, 21.689], [0.418, 8.237, 21.488], [5.663, 3.028, 23.456], [9.164, 4.399, 21.986], [3.796, 4.042, 17.834], [9.182, 1.635, 19.9], [0.099, 5.012, 13.98], [5.714, 0.606, 16.019], [4.341, 1.229, 18.566], [5.674, 4.9, 15.931], [4.009, 4.01, 14.312], [6.675, 4.096, 13.42], [-0.186, 1.723, 17.63], [9.403, 8.331, 15.852], [5.904, 9.912, 14.506], [7.388, 2.003, 11.77], [2.296, 10.758, 14.082], [1.898, 4.656, 15.944], [7.416, 2.8, 15.609], [0.48, 6.766, 17.638], [3.445, 0.474, 11.742], [1.006, 2.844, 16.058], [4.188, 9.363, 14.434], [3.918, 9.319, 17.77], [7.174, 6.215, 14.493]]}, "run_times": ["melt and quench of 2 cells with the learned potential PET-MAD, 64 runs (163 atoms): 2,571 to 5,003 s each on 4 vCPUs (AMD EPYC, Intel Xeon).", "r²SCAN relaxation, 128 runs (163 atoms): 130 to 856 s each on 16 vCPUs (AMD EPYC, Intel Xeon).", "HSE06 single point, 4 runs (163 atoms): 419 to 709 s each on 16 vCPUs (AMD EPYC, Intel Xeon)."]}